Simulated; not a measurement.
{"property": "XPS core-level shifts at a defect", "host": "Hf₀.₅Zr₀.₅O₂ in hafnia's polar orthorhombic form, with Hf and Zr in alternate (001) planes", "formula": "HfZrO4", "space_group": "Pc", "defect": "Pt on a site of Hf", "symbol": "Pt_Hf(-2)", "charge": -2, "series": ["Core-level shifts of the host's atoms around a guest on a site of Hf in Hf₀.₅Zr₀.₅O₂ in hafnia's polar orthorhombic form, with Hf and Zr in alternate (001) planes"], "method": "Every value is calculated by DFT, and not measured, in the plane-wave PAW program VASP 6.6.1. The cell has 144 sites, on a lattice from r²SCAN in our DFT code, with one mean-value k-point, a cutoff of 410 eV and the PAW files Hf_sv_GW, O, Pt and Zr_sv. The start is the lowest state of this charge in an earlier search of many sites, shapes and spins, in r²SCAN and HSE06. Its relaxation is in the meta-GGA r²SCAN, as a closed shell. That state's bonds, charges and core levels are used to choose at most three atoms, within 5.5 Å of the defect. On that structure, r²SCAN, the screened hybrid HSE06 and the GGA PBEsol give each one's binding energy as the difference of two total energies (ΔSCF), without and with a whole core hole. Its electron leaves the cell, the valence electrons relax, and the atoms and the other core electrons are held. The hole has no spin, and there is no spin–orbit coupling. Such an energy holds a constant of the PAW file, so only its shift is given, from a reference in the same supercell. Our own code aligns each cell with the perfect one by its far atoms' core levels, and takes out the potential of a charged defect's images, as Kumagai and Oba's point charges (Phys. Rev. B 89, 195205) in the crystal's calculated static permittivity. Bader charges are from critic2, with the smooth valence density summed in the whole density's basins, so they can differ from all-electron ones. The warm-ups start from neutral atoms' density, which in a charged cell draws a harmless warning from VASP's mixer (BRMIX).", "definitions": "A positive shift is to a higher binding energy. It's that between two peaks of one sample, with one Fermi level, in the limit of few defects. A defect that moves the Fermi level also moves all the peaks together, which isn't counted. A charged defect's own potential is counted, with no screening by free carriers or by a nearby defect of the other sign. The initial-state part is from the Kohn–Sham core level in the ground state, and the screening part is the rest, which is negative where the electrons screen the hole better than at the reference. The final state is the one that an SCF with a closed shell reached, and there are no satellites, widths or intensities. Few atoms lie beside a dilute defect, so a shift doesn't show that its peak could be seen. A small v is a vacancy.", "lab_check": "This method missed its lab check, whose mark was a mean miss of 25%. On 36 shifts of a host's atom with one or two known bonds changed, r²SCAN's mean miss was 0.63 eV, or 56% of the measured shifts' mean size (59% in HSE06 and 52% in PBEsol). Of the 34 that were measured at 0.3 eV or more, it gave 33 the right sign and 1 almost no shift, but it gave the smaller shift of Si–H in silicon the wrong sign. All are lines of O, C, Si, Ge or As, so no metal's line was checked, and none was measured at a lone defect in a bulk crystal. They are of the same bond at a surface, at an interface or in a film, where its strain, screening and charge differ. Our shift was too large in 13 of the 14 where our defect was charged (mostly O–H), and too small in 15 of the 22 where it was neutral. On 6 shifts between two forms of a guest, mostly in heavily doped or implanted samples, r²SCAN's mean miss was 2.55 eV (89%), with every sign right. Most of that miss is from two shifts in SiO₂ between forms of opposite charge, which it made about 2.5 times too large.", "known_error": "In our tests in r²SCAN, a cell about twice as large moved 35 shifts at 16 charged defects by a mean 0.02 eV (1.5% of their mean size) and at most 0.08, and 12 shifts at 6 neutral ones by a mean 0.04 eV (6%) and at most 0.15, at a deep defect in silicon. A cutoff of 600 eV with harder PAW files for the light elements moved 20 shifts by a mean 0.01 eV (0.7%). Like atoms' core levels in the perfect cells differ by up to 0.04 eV, and mostly by under 0.01, so a shift of under 0.1 eV means little. Searching 47 defects again, with three times the random moves, found a state that was over 0.1 eV lower at 5 of their 154 stable charges (3%), all in oxides.", "notes": ["Pt's own line isn't given, as this defect is the reference for Pt's other forms in this crystal."], "lines": [{"line": "O 1s", "atom": "O2", "which": "the O whose bonds the defect changes most, or one of several such, which is on or near a site of its own, 2.0 Å from the nearest part of the defect", "neighbours_in_r²SCAN": "1 Pt at 1.98 Å, 1 Hf at 2.07 Å and 1 Zr at 2.12 Å", "Bader_charge_in_r²SCAN_e": -1.17, "against": "the line of O on the same kind of site in the perfect crystal", "shift_eV": {"r²SCAN": -0.02, "HSE06": -0.05, "PBEsol": 0.06}, "shift_from_the_mean_line_of_all_its_sites_eV": {"r²SCAN": -0.24, "HSE06": -0.29, "PBEsol": -0.17}, "agreement_between_methods": "The three methods agree that it's within 0.1 eV of zero. They span 0.11 eV.", "parts_in_r²SCAN_eV": {"initial_state": 0.2, "screening": -0.22}, "alignment_and_images_included_in_r²SCAN_eV": -0.29, "reference_sites_in_r²SCAN": [{"share": 0.25, "neighbours": "2 Hf at 2.12 to 2.24 Å and 2 Zr at 2.15 to 2.26 Å", "Bader_charge_e": -1.34, "shift_from_the_mean_eV": 0.21}, {"share": 0.25, "neighbours": "2 Hf at 2.13 to 2.25 Å and 2 Zr at 2.13 to 2.26 Å", "Bader_charge_e": -1.34, "shift_from_the_mean_eV": 0.23}, {"is_this_atom's": true, "share": 0.25, "neighbours": "2 Hf at 2.04 to 2.13 Å and 1 Zr at 2.17 Å", "Bader_charge_e": -1.32, "shift_from_the_mean_eV": -0.22}, {"share": 0.25, "neighbours": "2 Zr at 2.04 to 2.16 Å and 1 Hf at 2.13 Å", "Bader_charge_e": -1.32, "shift_from_the_mean_eV": -0.22}]}, {"line": "Zr 3d", "atom": "Zr6", "which": "the Zr whose bonds the defect changes most, or one of several such, which is on or near a site of its own, 2.9 Å from the nearest part of the defect", "neighbours_in_r²SCAN": "7 O at 2.04 to 2.33 Å and 1 Pt at 2.86 Å", "Bader_charge_in_r²SCAN_e": 2.63, "against": "the line of Zr in the perfect crystal", "shift_eV": {"r²SCAN": -0.35, "HSE06": -0.31, "PBEsol": -0.35}, "agreement_between_methods": "The three methods agree on the sign. They span 0.04 eV, or 12% of their mean size.", "parts_in_r²SCAN_eV": {"initial_state": -0.21, "screening": -0.14}, "alignment_and_images_included_in_r²SCAN_eV": -0.28, "reference_sites_in_r²SCAN": [{"neighbours": "7 O at 2.04 to 2.26 Å", "Bader_charge_e": 2.67}]}, {"line": "O 1s", "atom": "O7", "which": "of the O at and around the defect, the one with the largest initial-state shift, which is on or near a site of its own, 2.9 Å from the nearest part of the defect", "neighbours_in_r²SCAN": "2 Zr at 2.06 to 2.10 Å and 1 Hf at 2.14 Å", "Bader_charge_in_r²SCAN_e": -1.27, "against": "the line of O on the same kind of site in the perfect crystal", "shift_eV": {"r²SCAN": -1.06, "HSE06": -1.11, "PBEsol": -1.0}, "shift_from_the_mean_line_of_all_its_sites_eV": {"r²SCAN": -0.84, "HSE06": -0.88, "PBEsol": -0.78}, "agreement_between_methods": "The three methods agree on the sign. They span 0.11 eV, or 10% of their mean size.", "parts_in_r²SCAN_eV": {"initial_state": -0.9, "screening": -0.16}, "alignment_and_images_included_in_r²SCAN_eV": -0.28, "reference_sites_in_r²SCAN": [{"is_this_atom's": true, "share": 0.25, "neighbours": "2 Hf at 2.12 to 2.24 Å and 2 Zr at 2.15 to 2.26 Å", "Bader_charge_e": -1.34, "shift_from_the_mean_eV": 0.21}, {"share": 0.25, "neighbours": "2 Hf at 2.13 to 2.25 Å and 2 Zr at 2.13 to 2.26 Å", "Bader_charge_e": -1.34, "shift_from_the_mean_eV": 0.23}, {"share": 0.25, "neighbours": "2 Hf at 2.04 to 2.13 Å and 1 Zr at 2.17 Å", "Bader_charge_e": -1.32, "shift_from_the_mean_eV": -0.22}, {"share": 0.25, "neighbours": "2 Zr at 2.04 to 2.16 Å and 1 Hf at 2.13 Å", "Bader_charge_e": -1.32, "shift_from_the_mean_eV": -0.22}]}], "structure_in_r²SCAN": {"shape": "One Pt lies 0.87 Å from a 7-fold site of Hf, with 4 O at 1.98 to 2.05 Å and 1 Zr at 2.86 Å.", "largest_force_eV_per_Å": 0.03, "triplet_above_the_closed_shell_at_this_structure_and_k_point_eV": 2.65, "nearest_and_most_shifted_atoms": {"columns": "atom, x, y and z (Å from the defect's middle), Bader charge (e), and initial-state shift (eV; Hf 4f, O 1s and Zr 3d) from its own site in the perfect crystal, or for one of the defect's own atoms from its reference", "rows": ["Pt1 0.000 0.000 0.000 +0.84 –", "O2 -0.919 1.749 0.155 -1.17 +0.20", "O3 1.752 0.967 0.101 -1.18 +0.46", "O4 1.156 -1.630 -0.392 -1.21 +0.04", "O5 -1.686 -1.097 -0.405 -1.22 +0.28", "Zr6 2.302 -0.064 -1.688 +2.63 -0.21", "O7 -1.522 -1.108 2.195 -1.27 -0.90", "O8 0.627 1.089 -2.630 -1.32 -0.37", "Zr9 -0.349 -2.419 -1.670 +2.64 -0.24", "O10 1.328 -1.551 2.254 -1.28 -0.88", "Zr11 -0.328 2.620 -1.682 +2.65 -0.26", "O12 0.512 0.897 3.088 -1.25 -0.81", "O13 -1.380 -1.024 -2.959 -1.35 -0.21", "Zr14 -2.991 -0.049 -1.691 +2.65 -0.25", "O15 1.226 -1.388 -2.955 -1.34 -0.16", "O16 -0.915 -3.456 0.130 -1.32 -0.23", "Hf17 2.630 -2.408 0.903 +2.65 -0.49", "Zr18 2.239 -0.077 3.405 +2.65 -0.61", "Zr19 -0.326 -2.334 3.347 +2.66 -0.44", "Zr20 -0.356 2.594 3.430 +2.64 -0.59"]}, "primitive_cell_Å": ["0.0000 5.0511 0.0000", "-0.0077 0.0000 5.0781", "5.2654 0.0000 -0.0080"], "supercell_matrix": [[-2, 1, -1], [1, -2, -1], [-1, -2, 1]], "nearest_image_Å": 12.5}, "run_times": ["r²SCAN relaxation in VASP, with core levels and a triplet's single point (144 atoms): 1,552 s on 16 vCPUs (AMD EPYC).", "r²SCAN relaxation of the perfect cell in VASP, with core levels (144 atoms): 748 s on 16 vCPUs (AMD EPYC).", "r²SCAN single point in VASP, and its Bader charges in critic2, 2 runs (144 atoms): 243 to 317 s each on 16 vCPUs (AMD EPYC).", "r²SCAN single points without a core hole and with each, in VASP, from a semilocal warm-up, 3 runs (144 atoms): 470 to 1,274 s each on 16 vCPUs (AMD EPYC, Intel Xeon).", "HSE06 single point without a core hole, in VASP, from a semilocal warm-up, 2 runs (144 atoms): 1,276 to 1,666 s each on 16 vCPUs (AMD EPYC).", "HSE06 single point with a core hole, in VASP, from a semilocal warm-up, 8 runs (144 atoms): 953 to 2,809 s each on 16 vCPUs (AMD EPYC, Intel Xeon).", "PBEsol single points without a core hole and with each, in VASP, from a semilocal warm-up, 3 runs (144 atoms): 459 to 706 s each on 16 vCPUs (AMD EPYC, Intel Xeon).", "PBEsol single point without a core hole, in VASP, from a semilocal warm-up (144 atoms): 122 s on 16 vCPUs (AMD EPYC)."]}